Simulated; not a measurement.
{"formula": "MgRhPt", "space_group": "Imma", "property": "optical response and colour of a metal", "method": {"name": "r²SCAN", "program": "dft", "known_error": "In our tests on 21 metals, its reflectance near 633 nm missed the measured one by 4 percentage points in the median, but by 19 to 28 in copper, TiN and AuAl₂, and in an earlier test by 38 in VN."}, "notes": ["The spectrum is that of independent particles, without local fields or spin–orbit coupling. The free electrons' damping isn't calculated, but taken as 0.1 eV. The transitions between bands are smeared by 0.1 eV, and their lifetimes, which would smooth peaks and dips, are left out.", "A reflectance is a flat surface's at normal incidence, and the colour is that of its mirror reflection in daylight. They and ε are means over polarisations. The film is free-standing and has that mean ε, and the sunlight is AM1.5G. The sphere is far smaller than the wavelength, and a value for a range is a mean over photon energy.", "The lowest plasmon is taken as the first energy at which ε₁ rises through zero with an ε₂ under 2, or under 5 if that zero is sharp."], "values": {"unscreened_plasma_energy_of_free_electrons_eV": 5.01, "least_unscreened_plasma_energy_over_polarisations_eV": 4.9, "polarisation_of_plasmon_and_onset": "none, as they are those of the mean ε", "lowest_plasmon_eV": null, "interband_onset_eV": null, "reflectance_percent": {"450 nm": 65, "550 nm": 66, "633 nm": 68, "650 nm": 69}, "permittivity_at_633_nm": {"ε1": -13, "ε2": 21}, "interband_ε2": {"0.5 eV": 113, "0.75 eV": 80, "1 eV": 58, "1.25 eV": 39, "1.5 eV": 34, "2 eV": 20, "3 eV": 11, "5 eV": 5.4}, "plasmonic_quality_−ε1/ε2_at_633_nm": 0.61, "colour_CIELAB": {"L*": 85, "a*": 0, "b*": 2, "C*": 2}, "sunlight_absorbed_by_an_opaque_piece_percent": 29, "daylight_through_a_10_nm_film_percent": 21, "width_of_hyperbolic_range_eV": 0.0, "absorption_of_a_small_sphere_in_water_um2_per_um3": {"400 to 700 nm": 15, "700 to 1350 nm": 3.2}, "mean_interband_ε2_from_800_to_2500_nm": 61}, "structure": {"cell": {"a": 5.22, "b": 5.136, "c": 7.367}, "sites": [["Mg", "4e", 0, 0.25, 0.6296], ["Pt", "4c", 0.25, 0.25, 0.25], ["Rh", "4a", 0, 0, 0]], "relaxed_in": "r²SCAN", "starting_structure": "a guess, made by putting other elements into a structure that a learned potential had relaxed, and scaling its cell"}, "ground_state": {"method": "r²SCAN", "program": "dft", "energy_above_hull_meV_per_atom": 155, "magnetic_order": "none"}, "notes_on_the_results": {"notes": ["The free electrons' plasma energy is 5.01 eV (5.0 along a, 5.1 along b and 4.9 along c). The mean ε₁ first rises through zero at 9.50 eV, but with an ε₂ of 2.5 that is too damped to count as a plasmon. With such a loss a zero counts only if its width is under a fifth of its energy, and this one's width is 7.47 eV. The mean ε has no plasmon up to 24 eV.", "Up to 8 eV, the mean ε₂ of the transitions between bands has a local peak of 117 at 0.4 eV. It is already over 1 at 0.3 eV, the lowest energy that is looked at, so no onset is given.", "At 633 nm, depending on the polarisation, it reflects 66% along a, 72% along b and 68% along c, a contrast of 6 points.", "The absorption of a small sphere of it in water has no strong, clear peak between 0.5 and 5 eV, but rises to 89 μm² per μm³ by 5 eV. The sphere's plasmon needs ε₁ near −3.5 and a small ε₂."]}, "run_times": {"this_property": ["r²SCAN single point with independent-particle optics (6 atoms, 576 k-points, 288-point k-mesh for the optics, 97 bands, k·p interpolation between the k-points): 65 s on 4 vCPUs (AMD EPYC)."]}}